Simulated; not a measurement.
{"formula": "Rb2ZrCl6", "space_group": "Fm-3m", "property": "dielectric response", "method": {"name": "r²SCAN perturbation theory for the field, and r²SCAN+rVV10 finite displacements for the vibrations, at 0 K", "program": "dft", "known_error": "In our tests against measurements, in r²SCAN, electronic permittivities under 5, in transition metals' compounds, were typically 10% off (4 crystals), and static ones under 20 were 4% off (85, mostly measured at room temperature)."}, "notes": ["The indices and the reflectance, at normal incidence, hold well below the gap and above the vibrations, and the polarisability is by Clausius and Mossotti's relation.", "Tensors have x along a and y in the plane of a and b, and a Born tensor is that of the atom at its site's listed position, with a row for each direction of the field.", "The listed frequencies are harmonic, at Γ and transverse, with each degenerate set given once. Stability away from Γ wasn't calculated.", "The remaining notes are on the crystal's structure and ground state.", "The gap of a halide in r²SCAN+rVV10 is typically 25 to 35% too narrow, by our tests."], "values": {"static_permittivity": 6.7, "electronic_permittivity": 2.94, "ionic_permittivity": 3.75, "refractive_index": 1.72, "principal_refractive_indices": [1.715, 1.715, 1.715], "birefringence": 0.0, "reflectance_below_the_gap": 0.069, "electronic_polarisability_Å3_per_formula_unit": 23.8, "static_permittivity_tensor": [[6.7, 0, 0], [0, 6.7, 0], [0, 0, 6.7]], "electronic_permittivity_tensor": [[2.94, 0, 0], [0, 2.94, 0], [0, 0, 2.94]], "born_charges_e": [{"site": "Rb", "mean": 1.26}, {"site": "Zr", "mean": 4.36}, {"site": "Cl", "mean": -1.15, "tensor": [[-1.9, 0, 0], [0, -0.77, 0], [0, 0, -0.77]]}], "infrared_active_frequencies_cm-1": [67, 153, 315], "permittivity_that_each_adds": [2.28, 0.74, 0.73], "other_optical_frequencies_cm-1": [27, 59, 97, 165, 264, 335], "highest_polar_longitudinal_frequency_cm-1": 355}, "structure": {"cell": {"a": 10.053}, "sites": [["Rb", "8c", 0.25, 0.25, 0.25], ["Zr", "4a", 0, 0, 0], ["Cl", "24e", 0.2454, 0, 0]], "relaxed_in": "r²SCAN+rVV10", "starting_structure": "a measured one from the Crystallography Open Database"}, "ground_state": {"method": "r²SCAN+rVV10", "program": "dft", "energy_above_hull_meV_per_atom": 0, "magnetic_order": "none"}, "notes_on_the_results": {"notes": ["Of the 3.75 that the ions add to the mean permittivity, 2.28 comes from the vibration at 67 cm⁻¹ (kinetic energy 64% Rb, 24% Cl and 12% Zr), 0.74 from that at 153 cm⁻¹ (68% Cl and 32% Zr) and 0.73 from that at 315 cm⁻¹ (64% Cl and 36% Zr). The polar vibrations' mean frequency, weighted by what each adds and taken over inverse squares, is 83 cm⁻¹.", "The lowest optical vibration's kinetic energy is 100% Cl, and the highest one's 100% Cl.", "The structure's symmetry forbids piezoelectricity."]}, "run_times": {"this_property": ["r²SCAN+rVV10 finite-difference Γ-point phonons with their ground state (9 atoms, 4×4×4 k-mesh): 15 s on 16 vCPUs (AMD EPYC).", "r²SCAN DFPT permittivity and Born charges with their ground state (9 atoms, 4×4×4 k-mesh, further k-points of its own for the field's response): 18 s on 4 vCPUs (AMD EPYC).", "Together these used 5.2 vCPU-minutes."]}}